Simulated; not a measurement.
{"formula": "CdAlSbTe", "space_group": "R3m", "property": "Seebeck coefficient against doping and temperature", "of": {"carriers": "holes"}, "method": {"name": "Boltzmann equation at a constant relaxation time, on HSE06's bands with spin–orbit coupling, as our own script fitted them to its levels and r²SCAN's", "program": "The DFT code and BoltzTraP2 26.3.1"}, "notes": ["BoltzTraP2 interpolated the bands from 234 k-points that symmetry leaves distinct, and misses further points near the edges by about 1 meV.", "Each mass is that of one parabolic band with as many holes and the same conductivity or Seebeck coefficient.", "The values without an axis are for grains of all orientations side by side.", "While one sign of carrier conducts, the coefficient depends on how the relaxation time changes with energy, and not on its length. The second set of values has scattering in proportion to the density of states, which in doped crystals missed measurements by more, nearly always falling short, and sometimes had the wrong sign.", "Doping only moves the Fermi level in the static crystal's bands, which is crude at 10²¹ per cm³. Phonon drag and polarons are left out, and whether the crystal can be so doped or so heated isn't calculated.", "The remaining notes are on the crystal's structure and ground state.", "The gap in r²SCAN+rVV10 is typically 20 to 30% too narrow, by our tests.", "With spin–orbit coupling a gap in r²SCAN+rVV10 is usually too narrow, so it needn't be nearer the real one than the gap without."], "caution": "Some of these results are doubtful; see the notes after them.", "structure": {"cell": {"a": 4.44, "c": 22.177}, "sites": [["Cd", "3a", 0, 0, 0], ["Al", "3a", 0, 0, 0.4946], ["Sb", "3a", 0, 0, 0.1249], ["Te", "3a", 0, 0, 0.614]], "relaxed_in": "r²SCAN+rVV10", "starting_structure": "a calculated one from the Materials Project"}, "values": {"net_doping_per_cm3": [1e+18, 1e+19, 1e+20, 1e+21], "seebeck_coefficient_microvolt_per_K": {"300 K": [356, 184, 92, 27], "600 K": [503, 313, 161, 55], "900 K": [586, 391, 214, 83]}, "seebeck_coefficient_with_scattering_by_density_of_states_microvolt_per_K": {"300 K": [269, 96, 36, 8], "600 K": [390, 202, 76, 17], "900 K": [471, 278, 120, 29]}, "seebeck_coefficient_by_axis_microvolt_per_K": {"a": {"300 K": [350, 176, 85, 27], "600 K": [492, 302, 154, 54], "900 K": [577, 382, 208, 80]}, "c": {"300 K": [413, 238, 115, 28], "600 K": [556, 362, 184, 58], "900 K": [620, 422, 232, 88]}}, "conductivity_over_relaxation_time_1e18_per_ohm_m_s": {"300 K": [0.085, 0.74, 5.4, 42], "600 K": [0.062, 0.6, 5.3, 41], "900 K": [0.054, 0.54, 5.0, 40]}, "conductivity_over_relaxation_time_by_axis_1e18_per_ohm_m_s": {"a": {"300 K": [0.11, 0.97, 6.3, 47], "600 K": [0.077, 0.74, 6.1, 45], "900 K": [0.064, 0.63, 5.7, 44]}, "c": {"300 K": [0.028, 0.29, 3.6, 33], "600 K": [0.033, 0.33, 3.7, 33], "900 K": [0.035, 0.35, 3.6, 32]}}, "undoped_seebeck_coefficient_microvolt_per_K": {"900 K": -492}, "undoped_seebeck_coefficient_with_scattering_by_density_of_states_microvolt_per_K": {"900 K": -810}, "undoped_seebeck_coefficient_by_axis_microvolt_per_K": {"a": {"900 K": -489}, "c": {"900 K": -500}}, "undoped_conductivity_over_relaxation_time_1e18_per_ohm_m_s": {"900 K": 0.00026}, "undoped_conductivity_over_relaxation_time_by_axis_1e18_per_ohm_m_s": {"a": {"900 K": 0.0003}, "c": {"900 K": 0.00018}}, "undoped_carriers_of_each_sign_per_cm3": {"900 K": 1200000000000000.0}, "fermi_level_below_the_valence_band_top_eV": {"300 K": [-0.04, 0.03, 0.15, 0.45], "600 K": [-0.16, -0.03, 0.12, 0.44], "900 K": [-0.3, -0.12, 0.08, 0.42]}, "conductivity_mass_in_electron_masses": {"300 K": [0.33, 0.38, 0.52, 0.67], "600 K": [0.45, 0.47, 0.53, 0.69], "900 K": [0.52, 0.53, 0.56, 0.71]}, "seebeck_mass_in_electron_masses": {"300 K": [0.34, 0.39, 0.7, 0.91], "600 K": [0.54, 0.57, 0.73, 0.93], "900 K": [0.68, 0.7, 0.78, 0.96]}, "highest_power_factor_over_relaxation_time_1e10_W_per_m_K2_s": {"300 K": 4.9, "600 K": 16, "900 K": 29}, "doping_at_that_power_factor_per_cm3": {"300 K": 2e+20, "600 K": 3e+20, "900 K": 4e+20}, "seebeck_coefficient_at_that_power_factor_microvolt_per_K": {"300 K": 72, "600 K": 108, "900 K": 123}, "with_a_coefficient_of_at_least_100_microvolt_per_K": {"highest_power_factor_over_relaxation_time_1e10_W_per_m_K2_s": {"300 K": 4.2}, "doping_at_that_power_factor_per_cm3": {"300 K": 7e+19}, "seebeck_coefficient_at_that_power_factor_microvolt_per_K": {"300 K": 101}}, "gap_of_these_bands_eV": 1.52}, "ground_state": {"method": "r²SCAN+rVV10", "program": "dft", "energy_above_hull_meV_per_atom": 15, "magnetic_order": "none"}, "notes_on_the_results": {"notes": ["The bands are r²SCAN's, corrected by a fit to HSE06's own levels at 56 k-points. Near the edges the fit misses a point that is left out of it by about 1 meV, on average.", "The bands have a gap of 1.52 eV, against a gap of 1.29 eV in r²SCAN with spin–orbit coupling.", "Within 0.3 eV of their top, the valence bands have maxima at Γ (one valley) and at Γ (one valley, 0.12 eV lower).", "The undoped values hang on the gap, and the coefficient above all on the assumption that electrons and holes have the same relaxation time. At 900 K they hold only for a perfect crystal, since a real one's defects can outnumber so few carriers. At 900 K the coefficient can be tens of μV/K off, since the sums count no state over 18 kT from the Fermi level. At 300 and 600 K the gap is too wide for the sums to give them.", "The highest power factor is sought among the dopings of 10¹⁷ to 10²¹ per cm³ that give the coefficient the carriers' own sign, and leave the Fermi level within 0.5 eV of the gap. At 300 K its coefficient is under 100 μV/K in size, so the carriers' own conduction of heat would leave a poor thermoelectric."], "on_the_method": {"known_error": "In our only tests with gaps over 1 eV in r²SCAN, on three oxides and TiCoSb, whose gaps reach 2.2 eV, it fell short of all 14 measured coefficients, typically by a third."}}, "run_times": {"this_property": ["r²SCAN single point, 2 runs (4 atoms): 2 s (75 k-points) and 7 s (338 k-points) on 4 vCPUs.", "r²SCAN single point with band energies, 2 runs (4 atoms, 75 k-points): 3 s (bands at 3 k-points) and 6 s (bands at 68 k-points) on 4 vCPUs (AMD EPYC).", "r²SCAN+SOC single point with band energies, 3 runs (4 atoms, 75 k-points): from 9 s (bands at 18 k-points) to 16 s (bands at 8 k-points) on 4 vCPUs, summing to 38 s.", "r²SCAN+SOC single point with band energies, 2 runs (4 atoms, 75 k-points): 10 s (bands at 125 k-points) and 12 s (bands at 90 k-points) on 16 vCPUs (AMD EPYC).", "Gaussian-process model of a hybrid's correction to the bands, 3 runs: 1 s each on 4 vCPUs (Intel Xeon), summing to 3 s.", "HSE06+SOC single point with band energies, 2 runs (4 atoms, 49 k-points, light settings): 46 s (bands at 20 k-points) and 89 s (bands at 28 k-points) on 16 vCPUs (AMD EPYC).", "BoltzTraP2, band interpolation and Boltzmann transport (4 atoms, 14 bands, 234 irreducible k-points): 16 s on 4 vCPUs (Intel Xeon).", "BoltzTraP2, band interpolation and search for valleys (4 atoms, 14 bands, 234 irreducible k-points): 12 s on 4 vCPUs (Intel Xeon).", "Together these used 48 vCPU-minutes."]}}